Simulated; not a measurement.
{"film": "amorphous In–Ga–Zn oxide (In:Ga:Zn = 3:1:2)", "defect": "one H in an oxygen vacancy", "method": "Plane-wave PAW DFT in VASP 6.6.1, with the potentials In_d, Ga_d_GW, Zn, O and H, at 450 eV, in a periodic amorphous cell of about 72 metal atoms, made self-consistent at the one k-point (¼, ¼, ¼). Each run begins with a rough one in PBEsol, which in a charged cell gives a BRMIX warning, as it starts from neutral atoms. Every run is a single point at a structure that r²SCAN relaxed in our DFT code, in a cell that a learned potential had quenched. A defect's structure is a minimum from a search about one site. It needn't be the lowest there, nor its charge the stable one. The cell has one defect for about 100 O, and a uniform background cancels any charge. Its O are matched to the perfect film's by the least movement, which also names any vacant site, and a distance from the defect is from the nearest of that site and its H. r²SCAN and LAK are meta-GGAs, and HSE06 is a screened hybrid. A hyperfine coupling, as ESR or ENDOR sees it, is between the cell's one unpaired electron and a nucleus, with the atoms at rest, scalar relativity and no spin–orbit coupling. It has an isotropic (Fermi contact) part and a dipolar one, and its principal values include both. The core's polarisation is included for O, and left out for the metals. The nuclear g-factors are 5.586 for ¹H, −0.758 for ¹⁷O, 1.231 for ¹¹⁵In, 1.344 for ⁶⁹Ga and 0.350 for ⁶⁷Zn, from PySCF's table. An atom's spin is that within its own sphere, so the atoms' spins add up to less than one, and H's small sphere holds only about 37% of a neutral H atom's. The spread is the share of the atoms over which the spin lies, by the participation ratio of their spins' sizes. The pattern's standard deviation is that in field of all the ESR lines together, resolved splittings included, from the couplings of all the cell's In, Ga and H, taken as those isotopes, over all directions, at a g of 2 and in a much greater field. It isn't one line's width, and where one nucleus gives most of it, ESR may see separate lines. In, Ga and Zn count as bonded to O within 2.65, 2.35 and 2.5 Å, and to H within 2.45, 2.2 and 2.25, and H to O within 1.3.", "film's_making": "The film is modelled by 7 cubic, periodic and stoichiometric cells of 168 atoms, with no surface and no hydrogen of their own. A learned potential cooled each from a melt, at 10 K/ps from 1,900 to 700 K, at no pressure. 1 more of this film's cells was dropped for beginning to crystallise. r²SCAN relaxed the cells to zero pressure, though a cube keeps a shear stress of about 1 GPa, and aged them: it put a vacancy (neutral, and +2) or a proton at each O, or a hydride beside each metal atom, relaxed, undid that and relaxed again, and kept any form that was over 0.04 eV lower with no O–O or metal–metal bond. A wider search can still find lower ones. A sputtered or ALD film isn't made so, and its structure may differ.", "known_errors": "Such a form is almost never the stable one, and many sites have none. Of about 2,100, 99% lay over the mean of the two neighbouring charges in HSE06, and a neutral H atom by 1.7 to 3.2 eV. In eight small radicals in r²SCAN, each element's largest principal values were on average within 3% of those of PySCF with all electrons. In another, whose spin lies in a p orbital of O, r²SCAN's isotropic part there was 50% too large, and HSE06's 4%. At a Zn with spin in its d shell, the core's term that is left out can exceed the isotropic coupling. In six defects' cells in r²SCAN, four k-points moved the largest isotropic coupling by at most 3%, though in three the gap closed, so a larger cell, which wasn't tried, might not hold the electron so. LAK's and HSE06's values are at r²SCAN's structure, and would differ at their own. No second code has repeated a film.", "lab_check": "Against the largest principal values at ten nuclei, of interstitial Zn in ZnSe, H in CaF₂, muonium in MgO and the radicals ZnH, GaO and InO, HSE06's median miss was 5%, with eight within 30%, which passes our bars of 15% and three quarters. r²SCAN's was 5%, and LAK's 6%. But the only Ga and In among them, in GaO and InO, were 46 and 68% too small in HSE06, 30 and 44% in r²SCAN, and 10 and 12% in LAK. We found no measured coupling of a vacancy, or in a film.", "series": "Hyperfine couplings: single H atoms in oxygen vacancies in amorphous In–Ga–Zn oxide (In:Ga:Zn = 3:1:2)", "cell": {"name": "cell 7, site 112", "atoms_with_no_defect": "In36 Ga12 Zn24 O96", "side_Å": 12.89, "film's_density_g/cm³": 6.19}, "charge": "0", "hydrogen_is": "H on metal", "metals_about_the_vacant_site_in_the_perfect_film": "In3Ga", "atoms_within_4_Å_of_the_defect_or_described_below,_by_their_numbers_in_this_cell,_xyz_in_Å": "the vacant site: -1.75 -1.59 -2.74; H 167: 0.00 0.00 0.00; Zn 54: -0.36 -2.53 -3.14; Ga 38: -2.75 -1.28 -4.18; In 3: 0.69 1.40 -1.06; In 22: -1.75 -0.63 -0.40; O 137: -0.34 -1.94 -1.28; O 104: 1.44 1.57 0.95; O 93: -0.12 -0.49 2.35; O 88: -1.48 1.37 -1.46; O 75: -2.47 0.63 1.12; O 125: 1.96 0.13 -2.07; O 79: -3.50 0.40 -3.81; Zn 58: -3.08 -4.09 -3.28; O 165: -4.03 -2.61 -4.21; O 149: -0.45 0.45 -4.36; O 101: -0.96 -4.39 -3.04; O 154: -3.48 -3.61 -1.49; O 162: -3.88 -0.80 -0.80; In 19: 1.97 -1.87 -1.36; In 11: 1.87 0.05 2.40; Zn 49: -1.94 2.36 0.37; O 147: -1.85 -1.52 -5.83; O 84: 2.62 -1.44 0.80; Ga 37: -0.16 -3.14 0.24; O 145: -1.91 -2.57 0.77; O 136: 1.52 -2.18 -3.55; Zn 56: -4.55 0.45 -2.12; In 1: -1.59 0.65 3.09; Zn 48: -4.90 -2.42 -1.18; In 25: -1.80 1.99 -3.48; Ga 36: -0.55 -0.19 -6.11; O 160: -0.50 3.85 0.09; O 109: -1.35 2.73 2.42; O 90: 0.63 -3.34 1.88; In 32: 0.62 3.31 1.98; O 114: 2.08 3.15 -1.06; Zn 62: 0.00 -2.18 3.34; In 24: -5.75 -2.57 -5.62; Ga 44: -0.05 -5.30 -1.59", "about_this_form": ["A wider search in r²SCAN has since found a lower form at this site and charge."], "electrons": "one more than O²⁻, OH⁻, H⁻ and H₂ need", "spin's_spread": {"r²SCAN": 0.048, "LAK": 0.048, "HSE06": 0.041}, "atom_with_the_most_spin_in_its_sphere": {"r²SCAN": "Ga 38", "LAK": "Ga 38", "HSE06": "Ga 38"}, "nuclei,_which_are_any_H_and_the_atoms_with_the_most_spin_or_contact_density": [{"nucleus": "¹H of atom 167", "neighbours_(and_how_many_O_each_metal_has)": "In at 1.89 Å (4 O), In at 1.91 Å (5 O); nearest O at 2.33 and 2.35 Å", "spin_in_s,_p_and_d": {"r²SCAN": "0.008 0.000 0.000", "LAK": "0.006 0.000 0.000", "HSE06": "0.005 0.000 0.000"}, "isotropic_coupling_MHz": {"r²SCAN": 30.7, "LAK": 21.3, "HSE06": 17.2}, "principal_values_MHz": {"r²SCAN": [30.1, 30.2, 31.9], "LAK": [20.5, 20.7, 22.5], "HSE06": [16.4, 16.6, 18.5]}}, {"nucleus": "⁶⁹Ga of atom 38", "neighbours": "O at 1.85, 1.87 and 1.89 Å; nearest metal Zn at 2.89 Å", "from_the_defect_Å": 1.78, "in_the_perfect_film": "O at 1.82, 1.85, 1.87 and 1.89 Å; nearest metal Zn at 2.96 Å", "moved_from_there_Å": 0.13, "spin_in_s,_p_and_d": {"r²SCAN": "0.080 0.092 0.011", "LAK": "0.082 0.092 0.010", "HSE06": "0.085 0.097 0.013"}, "isotropic_coupling_MHz": {"r²SCAN": 1537, "LAK": 1592, "HSE06": 1611}, "principal_values_MHz": {"r²SCAN": [1474, 1476, 1660], "LAK": [1525, 1527, 1726], "HSE06": [1545, 1546, 1742]}}, {"nucleus": "⁶⁷Zn of atom 54", "neighbours": "O at 1.95, 1.96 and 1.96 Å; nearest metal Ga at 2.89 Å", "from_the_defect_Å": 1.72, "in_the_perfect_film": "O at 1.91, 1.94, 1.97 and 2.12 Å; nearest metal In at 2.86 Å", "moved_from_there_Å": 0.34, "spin_in_s,_p_and_d": {"r²SCAN": "0.035 0.041 0.009", "LAK": "0.035 0.042 0.009", "HSE06": "0.038 0.043 0.008"}, "isotropic_coupling_MHz": {"r²SCAN": 159, "LAK": 152, "HSE06": 164}, "principal_values_MHz": {"r²SCAN": [151, 151, 176], "LAK": [143, 144, 170], "HSE06": [155, 156, 181]}}, {"nucleus": "¹⁷O of atom 165", "neighbours_(and_how_many_O_each_metal_has)": "Ga at 1.85 Å (3 O), Zn at 1.99 Å (4 O), In at 2.22 Å (6 O)", "from_the_defect_Å": 2.9, "in_the_perfect_film": "Ga at 1.85 Å (4 O), Zn at 2.02 Å (4 O), In at 2.19 Å (6 O)", "moved_from_there_Å": 0.08, "spin_in_s,_p_and_d": {"r²SCAN": "0.006 0.052 0.000", "LAK": "0.006 0.055 0.000", "HSE06": "0.006 0.052 0.000"}, "isotropic_coupling_MHz": {"r²SCAN": -51.6, "LAK": -53.0, "HSE06": -52.4}, "principal_values_MHz": {"r²SCAN": [-40.9, -41.2, -72.8], "LAK": [-42.6, -43.0, -73.4], "HSE06": [-41.3, -41.9, -74.1]}}, {"nucleus": "¹⁷O of atom 147", "neighbours_(and_how_many_O_each_metal_has)": "Ga at 1.86 Å (4 O), Ga at 1.88 Å (4 O), Ga at 1.89 Å (3 O)", "from_the_defect_Å": 3.09, "in_the_perfect_film": "Ga at 1.87 Å (4 O), Ga at 1.88 Å (4 O), Ga at 1.89 Å (4 O)", "moved_from_there_Å": 0.08, "spin_in_s,_p_and_d": {"r²SCAN": "0.007 0.043 0.000", "LAK": "0.007 0.047 0.000", "HSE06": "0.007 0.042 0.000"}, "isotropic_coupling_MHz": {"r²SCAN": -62.5, "LAK": -65.9, "HSE06": -65.5}, "principal_values_MHz": {"r²SCAN": [-53.2, -53.6, -80.6], "LAK": [-56.8, -56.9, -83.9], "HSE06": [-56.3, -56.8, -83.5]}}, {"nucleus": "¹¹⁵In of atom 24", "neighbours": "O at 2.16, 2.18, 2.20, 2.20, 2.22 and 2.30 Å; nearest metal In at 3.18 Å", "from_the_defect_Å": 5.02, "in_the_perfect_film": "O at 2.17, 2.18, 2.19, 2.21, 2.22 and 2.28 Å; nearest metal Zn at 3.19 Å", "moved_from_there_Å": 0.03, "spin_in_s,_p_and_d": {"r²SCAN": "0.006 0.004 0.001", "LAK": "0.006 0.004 0.001", "HSE06": "0.006 0.004 0.001"}, "isotropic_coupling_MHz": {"r²SCAN": 174, "LAK": 150, "HSE06": 161}, "principal_values_MHz": {"r²SCAN": [169, 170, 184], "LAK": [145, 145, 159], "HSE06": [156, 156, 171]}}, {"nucleus": "⁶⁹Ga of atom 44", "neighbours": "O at 1.85, 1.94, 1.97, 1.99 and 2.04 Å; nearest metal Ga at 2.84 Å", "from_the_defect_Å": 4.25, "in_the_perfect_film": "O at 1.85, 1.92, 1.96, 1.99 and 2.06 Å; nearest metal Zn at 2.91 Å", "moved_from_there_Å": 0.24, "spin_in_s,_p_and_d": {"r²SCAN": "0.003 0.002 0.000", "LAK": "0.002 0.002 0.000", "HSE06": "0.002 0.002 0.000"}, "isotropic_coupling_MHz": {"r²SCAN": 51.9, "LAK": 46.8, "HSE06": 45.7}, "principal_values_MHz": {"r²SCAN": [50.0, 50.4, 55.3], "LAK": [44.9, 45.2, 50.5], "HSE06": [43.9, 44.3, 49.0]}}], "ESR_pattern's_standard_deviation_mT": {"whole": {"r²SCAN": 64.5, "LAK": 65.9, "HSE06": 66.9}, "without_the_nucleus_that_adds_most": {"r²SCAN": 19.6, "LAK": 16.6, "HSE06": 17.8}}, "run_times": ["r²SCAN single point with spin, and hyperfine couplings, in VASP (168 atoms): 2,329 s on 16 vCPUs (AMD EPYC).", "LAK single point with spin, and hyperfine couplings, in VASP (168 atoms): 1,742 s on 16 vCPUs (Intel Xeon).", "HSE06 single point with spin, and hyperfine couplings, in VASP (168 atoms): 2,988 s on 32 vCPUs (Intel Xeon)."]}